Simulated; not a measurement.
{"formula": "Ca3InGa2", "space_group": "P4/mmm", "property": "optical response and colour of a metal", "method": {"name": "r²SCAN", "program": "dft", "known_error": "In our tests on 21 metals, its reflectance near 633 nm missed the measured one by 4 percentage points in the median, but by 19 to 28 in copper, TiN and AuAl₂, and in an earlier test by 38 in VN."}, "notes": ["The spectrum is that of independent particles, without local fields or spin–orbit coupling. The free electrons' damping isn't calculated, but taken as 0.1 eV. The transitions between bands are smeared by 0.1 eV, and their lifetimes, which would smooth peaks and dips, are left out.", "A reflectance is a flat surface's at normal incidence, and the colour is that of its mirror reflection in daylight. They and ε are means over polarisations. The film is free-standing and has that mean ε, and the sunlight is AM1.5G. The sphere is far smaller than the wavelength, and a value for a range is a mean over photon energy. The dip is the lowest clear local minimum from 390 to 750 nm, and its place is only rough.", "The lowest plasmon is taken as the first energy at which ε₁ rises through zero with an ε₂ under 2, or under 5 if that zero is sharp. The strongest peak of energy loss can lie far higher. Over 8 eV ε₁ often grazes zero, so the plasmon can be many eV wide, and another zero could have counted. Its energy hasn't been tested against measurement."], "values": {"unscreened_plasma_energy_of_free_electrons_eV": 6.25, "polarisation_of_plasmon_and_onset": "none, as they are those of the mean ε", "lowest_plasmon_eV": 11.28, "interband_onset_eV": null, "reflectance_percent": {"450 nm": 53, "550 nm": 64, "633 nm": 70, "650 nm": 70}, "permittivity_at_633_nm": {"ε1": -12, "ε2": 12}, "dip_in_reflectance": {"wavelength_nm": 480, "reflectance_percent": 46}, "interband_ε2": {"0.5 eV": 12, "0.75 eV": 11, "1 eV": 15, "1.25 eV": 17, "1.5 eV": 19, "2 eV": 11, "3 eV": 9.0, "5 eV": 4.3}, "plasmonic_quality_−ε1/ε2_at_633_nm": 0.99, "colour_CIELAB": {"L*": 83, "a*": 5, "b*": 11, "C*": 12}, "sunlight_absorbed_by_an_opaque_piece_percent": 31, "daylight_through_a_10_nm_film_percent": 41, "width_of_hyperbolic_range_eV": 0.0, "absorption_of_a_small_sphere_in_water_um2_per_um3": {"400 to 700 nm": 25, "700 to 1350 nm": 5.5}, "mean_interband_ε2_from_800_to_2500_nm": 15}, "structure": {"cell": {"a": 3.706, "c": 11.167}, "sites": [["Ca", "1a", 0, 0, 0], ["Ca", "2g", 0, 0, 0.3187], ["In", "1d", 0.5, 0.5, 0.5], ["Ga", "2h", 0.5, 0.5, 0.1582]], "relaxed_in": "r²SCAN", "starting_structure": "a calculated one from the Alexandria database"}, "ground_state": {"method": "r²SCAN", "program": "dft", "energy_above_hull_meV_per_atom": 42, "magnetic_order": "none"}, "notes_on_the_results": {"notes": ["The free electrons' plasma energy is 6.25 eV (6.2 across c and 6.3 along c). With the transitions between bands, the lowest plasmon lies at 11.28 eV, where the mean ε₁ rises through zero and ε₂, with the free electrons' part, is 0.33.", "Up to 8 eV, the mean ε₂ of the transitions between bands has local peaks of 20 at 1.4 eV, 11 at 2.8 eV and 5.1 at 5.3 eV. It is already over 1 at 0.3 eV, the lowest energy that is looked at, so no onset is given. A clear window, in which it stays under 1 just above the plasmon, is looked for only where the plasmon lies under 5 eV.", "Between 0.5 and 5 eV, a small sphere of it in water absorbs with its most prominent peak at 2.44 eV, where its cross-section for each volume is 36 μm² per μm³ and ε is −4.0 + 7.3i for the polarisation that absorbs most. By 5 eV that cross-section has risen further, to 97. The sphere's plasmon needs ε₁ near −3.5 and a small ε₂."]}, "run_times": {"this_property": ["r²SCAN single point with independent-particle optics (6 atoms, 392 k-points, 95 bands, k·p interpolation between the k-points): 30 s on 4 vCPUs (AMD EPYC)."]}}